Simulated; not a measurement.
{"formula": "SiC", "space_group": "P6_3mc", "property": "a dopant's or impurity's charge states, levels and formation energy", "of": {"defect": "Sc on Si's site", "site": ["Si", "2a", 0, 0, 0]}, "series": ["Guests on Si's site in SiC (P6_3mc)", "Sc on Si's site in different crystals"], "results": {"r²SCAN": {"method": {"name": "r²SCAN supercell at one k-point, searched from several starting structures in PBEsol, corrected for its size, and set against HSE06's band edges, with the energies of the states that are stable or nearly so from a larger supercell of 184 atoms", "program": "VASP 6.6.1 for the supercells and the alignment of the band edges, and our DFT code for the host's permittivities, gap in HSE06 and competing phases, with our own scripts for the search, the relaxations and the size correction", "known_error": "As it's run here, 23 levels of single acceptors were 0.20 eV from measured ones on average, or 48% of their mean depth, and mostly too deep. It gave no value for 1 more, which may be the harder ones. The tests of the method as it's run here weren't blind: the calculation, and our rules for which values count, were refined after results on those cases had been seen, though nothing was fitted to them. With earlier builds and no larger supercell, a blind test missed our pass mark on 15 acceptors, whose depths were 0.20 eV from measured ones on average (75% of the mean depth), and mostly too large. Localised holes have come out as much as 0.8 eV too deep, which for Zn in Ga₂O₃ was 108% of the measured depth. Formation energies were checked only for 8 interstitial 3d metals in Si, and were 0.43 eV (16%) from measured ones on average, and mostly too low.", "formation_energies": "They are VASP's, all lowered by 0.07 eV, which is our DFT code's difference from it on single points at a charge of −1, each with its own elements. That is because VASP's PAW files here are lighter."}, "values": {"host_band_gap_in_HSE06_eV": 3.14, "stable_charges": [0, -1], "further_charges_may_be_stable": true, "transition_levels": [{"charges": "0/-1", "rests_on": "the carrier's orbital in the distorted cell without it, which avoids self-interaction", "above_valence_band_eV": 0.6, "below_conduction_band_eV": 2.54, "kind": "hole localised at the defect"}], "formation_energy_with_fermi_level_at_valence_band_top_eV": {"0": 3.49, "-1": 4.09}, "formation_energy_with_fermi_level_in_mid_gap_eV": 2.52, "growth_for_these_energies": {"favours_the_defect": "most", "chemical_potentials_from_elements_at_0_K_eV": {"Sc": -1.22, "Si": -0.53}, "in_equilibrium_with": ["solid Sc₃C₄ from the Materials Project", "solid ScSi from the Materials Project"]}, "unpaired_electrons": {"0": 1, "-1": 0}, "capture_of_a_carrier": {"charge_before": 0, "captures": "electron", "zero_phonon_line_eV": 2.54, "relaxation_energy_eV": 0.33, "mean_phonon_energy_meV": 78, "huang_rhys_factor": 4.2, "classical_barrier_to_nonradiative_capture_eV": 3.73, "emission_peak_if_radiative_eV": 2.21, "emission_width_at_300_K_eV": 0.4}}, "bader_charges": {"method": "Bader's partition of r²SCAN's density in our DFT code, on VASP's structures and spins, in units of e. They are usually much smaller than formal charges.", "by_the_cell's_charge": {"−1": {"guest": 1.74, "atom_that_it_replaces": 2.9, "nearest_neighbours": [{"element": "C", "count": 4, "mean_charge": -2.79, "in_the_perfect_crystal": -2.89}]}}}, "second_code": {"method": "Our DFT code repeated the stable states in r²SCAN as single points on VASP's structures and spins, with its own PAW files and its own energies of the elements. It then searched each for a lower electronic state, with the spin free and the atoms held. The structures, the band edges, any change in a larger supercell and any hydrogen-like estimate are taken from the first calculation, so those aren't checked. For a localised carrier only the closed shell at its structure was repeated, since its energy is taken from that.", "levels_above_valence_band": {"(0/−1)": {"VASP_eV": 0.6, "dft_eV": 0.58, "difference_as_percent_of_the_gap": -0.5}}, "formation_energy_from_the_elements_in_mid_gap": {"VASP_eV": 1.91, "dft_eV": 1.83, "difference_as_percent": -3.9}, "search_by_charge": {"−1": "It found no state more than 0.05 eV lower."}}}, "HSE06": {"method": {"name": "HSE06 supercell at one k-point, with the atoms relaxed from where r²SCAN left them after a search in PBEsol, and corrected for its size, with r²SCAN's changes of energy in a larger supercell of 184 atoms", "program": "Our DFT code, after the semilocal runs in VASP 6.6.1, with our own scripts for the search, the relaxations and the size correction", "known_error": "As it's run here, 22 levels of single acceptors were 0.12 eV from measured ones on average, or 29% of their mean depth. It gave no value for 2 more, which may be the harder ones. The tests of the method as it's run here weren't blind: the calculation, and our rules for which values count, were refined after results on those cases had been seen, though nothing was fitted to them. It usually binds a localised hole less deeply than the study in r²SCAN does."}, "values": {"host_band_gap_eV": 3.14, "stable_charges": [0, -1], "further_charges_may_be_stable": true, "transition_levels": [{"charges": "0/-1", "above_valence_band_eV": 0.44, "below_conduction_band_eV": 2.7}]}, "second_code": {"method": "For a random sample, VASP repeated this study in HSE06 with its own PAW files, from the same structures of r²SCAN's, which it relaxed. It shares the host's gap, the step from the supercell's k-point to the valence-band top, the permittivity and r²SCAN's changes in a larger supercell. It tried only the spins that r²SCAN had, and made no search for a lower state.", "levels_above_valence_band": {"(0/−1)": {"dft_eV": 0.44, "VASP_eV": 0.46, "difference_as_percent_of_the_gap": 0.5}}, "differences": "The charges that come out stable in the supercell, before any doubt of them, are 0, −1 in our DFT code, but +1, 0, −1 in VASP.", "formation_energy_from_the_elements_in_mid_gap": {"dft_eV": 1.82, "VASP_eV": 1.88, "difference_as_percent": 3.0}}}, "DD-RSH-CAM": {"method": {"name": "DD-RSH-CAM supercell at one k-point, with the atoms relaxed from where r²SCAN left them after a search in PBEsol, and corrected for its size, with r²SCAN's changes of energy in a larger supercell of 184 atoms", "program": "Our DFT code, after the semilocal runs in VASP 6.6.1, with our own scripts for the search, the relaxations and the size correction", "known_error": "As it's run here, 20 levels of single acceptors were 0.53 eV from measured ones on average, or 122% of their mean depth, and mostly too deep. We count that as a miss. It gave no value for 4 more, which may be the harder ones. The tests of the method as it's run here weren't blind: the calculation, and our rules for which values count, were refined after results on those cases had been seen, though nothing was fitted to them. Localised holes have come out over 1 eV too deep, which for Li in MgO is over 150% of the measured depth."}, "values": {"host_band_gap_eV": 3.34, "stable_charges": [1, 0, -1], "further_charges_may_be_stable": true, "transition_levels": [{"charges": "+1/0", "above_valence_band_eV": 0.17, "below_conduction_band_eV": 3.17}, {"charges": "0/-1", "above_valence_band_eV": 0.61, "below_conduction_band_eV": 2.73}], "capture_of_a_carrier": {"charge_before": 0, "captures": "electron", "zero_phonon_line_eV": 2.73, "relaxation_energy_eV": 0.45, "mean_phonon_energy_meV": 79, "huang_rhys_factor": 5.7, "classical_barrier_to_nonradiative_capture_eV": 2.85, "emission_peak_if_radiative_eV": 2.27, "emission_width_at_300_K_eV": 0.47}}, "second_code": {"method": "For a random sample, VASP repeated this study in DD-RSH-CAM with its own PAW files, from the same structures of r²SCAN's, which it relaxed. It shares the host's gap, the step from the supercell's k-point to the valence-band top, the permittivity and r²SCAN's changes in a larger supercell. It tried only the spins that r²SCAN had, and made no search for a lower state.", "levels_above_valence_band": {"(0/−1)": {"dft_eV": 0.61, "VASP_eV": 0.64, "difference_as_percent_of_the_gap": 1.0}}, "differences": "The charges that come out stable in the supercell, before any doubt of them, are +1, 0, −1 in our DFT code, but 0, −1 in VASP."}}}, "formation_energy_from_the_elements_in_mid_gap": {"about": "The guest comes from its element at 0 K, and any atom that it replaces returns to its own, so no compound limits their chemical potentials. The Fermi level is in the middle of HSE06's gap, and each method has its own lowest charge there. The elements have r²SCAN's structures and magnetic orders in each method, but for weak moments and moves worth under 0.05 eV, and any change that r²SCAN found in a larger supercell is added in each. Unless it's noted otherwise, the r²SCAN and rev-vdW-DF2 values are VASP's, shifted by our DFT code's difference from it on single points in r²SCAN. The HSE06 value comes from the same code and supercells as its levels, with no dispersion forces. The rev-vdW-DF2 value comes from single points in VASP on r²SCAN's structures and spins, at each charge within 0.5 eV of the lowest in r²SCAN. HSE06's and rev-vdW-DF2's formation energies haven't been checked against measurements. HSE06's value rests on elemental Sc, and a hybrid is poorly suited to a metal with partly filled d bands.", "r²SCAN": {"program": "VASP, shifted towards our DFT code", "charge": -1, "energy_eV": 1.83}, "HSE06": {"program": "our DFT code", "charge": -1, "energy_eV": 1.82, "by_charge_with_fermi_level_at_valence_band_top_eV": {"0": 2.95, "−1": 3.39}}, "rev-vdW-DF2": {"program": "VASP, shifted towards our DFT code", "charge": -1, "energy_eV": 1.91}, "agreement": {"on_the_sign": "they agree", "spread_eV": 0.09, "spread_as_percent_of_the_mean_size": 5}}, "explaining_quantities": {"about": "These are for the first supercell, and the charges that came out stable, except those whose energy is only an estimate. Each functional relaxes from the last one's structure, and stops once it's predicted to gain under 8 meV more (16 in r²SCAN, after its first step), so distances may be a few hundredths of an Å off its own minimum, or still the last one's. One k-point can split bonds that should be equal, by as much as 6% for a soft centre in a narrow gap, and so a splitting of that size doesn't show a real distortion. A guest's move off its site may be false too. Orbitals are Kohn–Sham ones at the supercell's one k-point, which misses the band edges, and count from that functional's own valence-band top with no correction for the cell's charge, so they aren't transition levels. The nearest atoms needn't all be bonded.", "host_band_edges_on_r²SCAN's_structure_with_the_mean_potentials_aligned": {"r²SCAN": {"valence_band_top_eV": 0.0, "conduction_band_bottom_eV": 2.61}, "HSE06": {"valence_band_top_eV": -0.48, "conduction_band_bottom_eV": 2.66}}, "host_static_permittivity_in_r²SCAN_principal_values": [9.8, 9.8, 10.4], "r²SCAN": {"moments_and_shares": "within VASP's atomic spheres", "nearest_atoms_of_the_replaced_atom_Å": {"C": [1.88, 1.88, 1.88, 1.89]}, "by_charge": {"0": {"nearest_atoms_Å": {"C": [2.1, 2.11, 2.15, 2.15]}, "guest_off_its_site_Å": 0.14, "largest_move_of_a_host_atom_Å": 0.36, "percent_of_the_trapped_carrier_on_the_guest": 25}, "-1": {"no_atom_moved_in_this_functional": true, "nearest_atoms_Å": {"C": [2.1, 2.1, 2.1, 2.13]}, "guest_off_its_site_Å": 0.07, "largest_move_of_a_host_atom_Å": 0.24, "the_cell's_moment_μB": 0, "highest_filled_orbital": {"eV": 0.09, "percent_on_the_guest": 20}, "lowest_empty_orbital": {"eV": 3.03, "percent_on_the_guest": 3}}}}, "HSE06": {"moments_and_shares": "Hirshfeld's and Voronoi's, in our DFT code", "nearest_atoms_of_the_replaced_atom_Å": {"C": [1.88, 1.88, 1.88, 1.89]}, "by_charge": {"0": {"nearest_atoms_Å": {"C": [2.09, 2.1, 2.15, 2.16]}, "guest_off_its_site_Å": 0.16, "largest_move_of_a_host_atom_Å": 0.39, "the_cell's_moment_μB": 1, "moment_on_the_guest_μB": 0.12, "highest_filled_orbital": {"eV": -0.17, "percent_on_the_guest": 2}, "lowest_empty_orbital": {"eV": 0.94, "percent_on_the_guest": 12}}, "-1": {"nearest_atoms_Å": {"C": [2.1, 2.1, 2.1, 2.14]}, "guest_off_its_site_Å": 0.07, "largest_move_of_a_host_atom_Å": 0.24, "the_cell's_moment_μB": 0, "highest_filled_orbital": {"eV": 0.02, "percent_on_the_guest": 7}, "lowest_empty_orbital": {"eV": 3.56, "percent_on_the_guest": 1}}}}, "DD-RSH-CAM": {"moments_and_shares": "Hirshfeld's and Voronoi's, in our DFT code", "nearest_atoms_of_the_replaced_atom_Å": {"C": [1.88, 1.88, 1.88, 1.89]}, "by_charge": {"+1": {"nearest_atoms_Å": {"C": [2.1, 2.15, 2.15, 2.15]}, "guest_off_its_site_Å": 0.19, "largest_move_of_a_host_atom_Å": 0.35, "the_cell's_moment_μB": 2, "moment_on_the_guest_μB": 0.25, "highest_filled_orbital": {"eV": -0.24, "percent_on_the_guest": 1}, "lowest_empty_orbital": {"eV": 0.82, "percent_on_the_guest": 12}}, "0": {"nearest_atoms_Å": {"C": [2.09, 2.1, 2.14, 2.16]}, "guest_off_its_site_Å": 0.15, "largest_move_of_a_host_atom_Å": 0.39, "the_cell's_moment_μB": 1, "moment_on_the_guest_μB": 0.12, "highest_filled_orbital": {"eV": -0.17, "percent_on_the_guest": 2}, "lowest_empty_orbital": {"eV": 1.22, "percent_on_the_guest": 11}}, "-1": {"nearest_atoms_Å": {"C": [2.1, 2.1, 2.11, 2.14]}, "guest_off_its_site_Å": 0.07, "largest_move_of_a_host_atom_Å": 0.24, "the_cell's_moment_μB": 0, "highest_filled_orbital": {"eV": 0.02, "percent_on_the_guest": 7}, "lowest_empty_orbital": {"eV": 3.77, "percent_on_the_guest": 1}}}}}, "structure": {"host": {"relaxed_in": "r²SCAN", "relaxed_by": "our DFT code", "cell": {"a": 3.078, "c": 10.077}, "sites": [["Si", "2a", 0, 0, 0], ["Si", "2b", "1/3", "2/3", 0.2501], ["C", "2a", 0, 0, 0.1874], ["C", "2b", "1/3", "2/3", 0.4381]], "starting_structure": "a calculated one from the Alexandria database"}, "defect_in_r²SCAN": {"supercell_vectors_Å": [[0.0, 0.0, 10.077], [9.233, 5.331, 0.0], [0.0, 10.662, 0.0]], "the_16_nearest_atoms_from_the_guest_by_charge_Å": {"0": [["C", 0.08, -2.02, -0.57], ["C", 1.78, 0.98, -0.56], ["C", 0.06, -0.01, 2.15], ["C", -1.77, 1.06, -0.6], ["C", 0.06, -0.01, -2.96], ["Si", -1.53, 0.91, -2.45], ["Si", 0.06, -1.85, -2.4], ["Si", 1.65, 0.9, -2.39], ["Si", -3.08, -0.02, 0.15], ["Si", -1.47, -2.72, 0.13], ["Si", -1.49, 2.73, 0.15], ["Si", 1.64, 2.66, 0.13], ["Si", 1.62, -2.71, 0.13], ["Si", 3.16, 0.0, 0.12], ["Si", -1.47, -0.9, 2.67], ["Si", 0.07, 1.75, 2.67]], "-1": [["C", 0.01, -2.0, -0.63], ["C", 1.74, 1.0, -0.63], ["C", -1.73, 1.01, -0.63], ["C", 0.0, 0.0, 2.13], ["C", 0.0, 0.0, -3.04], ["Si", -1.57, 0.91, -2.45], ["Si", 0.0, -1.82, -2.45], ["Si", 1.58, 0.91, -2.45], ["Si", -3.1, 0.02, 0.06], ["Si", -1.54, -2.7, 0.07], ["Si", 1.57, 2.68, 0.07], ["Si", -1.57, 2.69, 0.06], ["Si", 1.54, -2.7, 0.06], ["Si", 3.11, 0.02, 0.06], ["Si", 0.0, 1.77, 2.62], ["Si", 1.54, -0.89, 2.62]]}}}, "notes": {"on all the methods": ["Charges from +1 to −1 were calculated, in a supercell of 96 atoms whose images lie 10.1 Å apart. There, at one mean-value k-point, away from Γ, VASP relaxed 33 defect structures with PBEsol, and then, with r²SCAN, the best at each charge that the defect held. A relaxation stops, often at its first step in the second functional, once it is predicted to gain under 4 meV more in the first or 8 meV in the second (16 after its first step), and that gain is counted. One that runs out of steps may have up to 50 meV left. The size correction (after Kumagai and Oba) uses a static permittivity of 9.8 to 10.4 by axis. Of the structures in PBEsol, 12 began from random distortions on the reported site, at charges of +1, 0 and −1. Where PBEsol left other forms near the best there, the lowest few were relaxed in r²SCAN too. That stage found no clearly lower state that is counted. Each of two sites of Si had its own search through the charges. The numbers here are for the site Si1, on which the defect costs least in r²SCAN, to within 0.05 eV, at a charge of 0.", "The levels on the other site are only for information, and are from r²SCAN's energies in the first supercell, counted from HSE06's valence-band top. On Si2 it costs 0.27 eV more in mid-gap, and has (0/−1) at 0.67 eV.", "Only the nearest neighbours are listed, so longer bonds may be left out.", "An element's sites are numbered in the order in which the structure lists them.", "Every value leaves out spin–orbit coupling, which in r²SCAN hardly changes the host's gap.", "The host was relaxed with its symmetry kept. On a coarser k-mesh that both codes took, VASP's gap with the supercell's PAW files differs from our DFT code's in HSE06 by +0.004 eV (+0.1%), and in DD-RSH-CAM by +0.027 eV (+0.8%).", "DD-RSH-CAM's share of exact exchange comes from the electronic permittivity in r²SCAN, and wasn't made self-consistent. Fitted to the screening in the random-phase approximation on r²SCAN's bands, its inverse range is 1.45 Å⁻¹.", "The search can still miss a lower structure. In 91 settled defects of a random sample, twelve further random starting structures at each charge that they held lowered the least energy at some Fermi level by over 0.1 eV in 11, in r²SCAN's first supercell. The median of those falls was 0.4 eV (17% of the gap), and the largest 1.9 eV. Counting unstable charges too, 27 of 424 states fell by over 0.1 eV. This record's values include no such further random structures.", "To scale any error here, 0.1 eV is 3.2% of this crystal's gap in HSE06. The tests and other runs of ours that the methods' notes cite mostly used earlier builds of the programs."], "on r²SCAN": ["Aligned by the mean electrostatic potential, HSE06's valence-band top lies 0.48 eV below r²SCAN's, and its conduction-band bottom 0.05 eV above r²SCAN's, whose gap is 2.61 eV with the supercell's settings. Unless it is said below, a deep level stays put while those edges move, so its depth changes by that edge's shift.", "With r²SCAN, VASP also relaxed the states that are stable or nearly so in a larger supercell, of 184 atoms whose images lie 13.0 Å apart, and corrected them likewise. That changed their energies by −0.01 eV at 0 with the hole trapped and −0.06 eV at −1. The results include those changes, while the structures and the relaxation that follows a capture are the first cell's. Any other charge takes the change of the nearest one that was repeated without a trapped carrier. Counting from the valence-band top, the first cell alone gave (0/−1) at 0.65 eV.", "At the level (0/−1) the hole is localised on and around one C (one with 1 Sc and 3 Si neighbours). Its energy is taken from the orbital that it empties, in the distorted cell with that orbital filled, since r²SCAN would spread it out, and moves with the valence-band top from r²SCAN to HSE06. It isn't known whether the defect can turn positive, since no starting structure put a second hole into the first one's distortion.", "At a charge of −1, it has 4 C at 2.10 to 2.13 Å, where Si had 4 C at 1.88 Å. At a charge of 0 the defect has the localised hole. 35% of its orbital is on one C, with 25% on one Sc and 6% on another C nearby. The first C's 3 bonds to Si, of 1.83 Å, lengthen by 0.03 Å, and its bond to Sc, of 2.10 Å, lengthens by 0.05 Å.", "At a charge of 0 the defect can capture an electron from the conduction-band bottom, which frees 2.54 eV. Of that relaxation, 0.09 eV is the correction for the cell's size, mostly for the ions' polarisation beyond it. The motion and its forces are only those within the cell. By the forces that set off that motion, the phonons' mean energy is 78 meV, and so the Huang–Rhys factor is 4.2. That makes the band 0.38 eV wide at half its height in the cold, and 0.40 eV at 300 K. The two states' parabolas cross 3.7 eV up, which is the classical barrier to capture without light. Any error in HSE06's gap passes into these energies. Stiff modes rule the phonons' mean energy, so the Huang–Rhys factor is a lower bound. In our tests of an earlier version of this method in GaN, emission peaks were 0.15 to 0.9 eV too low, or 4 to 26% of its gap.", "Where Sc has a partly filled d or f shell, its levels are less sure, since r²SCAN misplaces such a shell.", "These further numbers aren't settled. A state at a charge of +1 isn't counted, since this method can't put a further, loosely held hole on the same footing as the trapped first one. If it is counted, then by r²SCAN's own states, at +1, 0 and −1, without the trapped one, (+1/−1) lies 0.25 eV above the valence-band top. A carrier in a wide orbital is counted from its band edge there, and moves with it from r²SCAN to HSE06. The energy of so spread a hole depends on the cell. At its one k-point, the perfect crystal's highest filled level lies 0.13 eV below the valence-band top.", "HSE06 often makes so wide a gap too narrow, by a few tenths of an eV or, in the widest, by over 2 eV, so levels may lie further from one edge or both than is given, and one just inside the true gap may be missed. The edges' error also passes into the formation energies of charged states, and of those with a shallow or localised carrier.", "The chemical potentials rest on energies at 0 K in r²SCAN, by our DFT code, of the elements, the host and any competing phases, each relaxed within its symmetry and searched for lower magnetic states in small cells. Those phases were picked from lists of known and predicted crystals by earlier calculations and learned potentials' estimates, so one may have been missed. Unmeasured cells that seem to be only the host with a little of the guest weren't counted."], "on HSE06": ["Our DFT code then relaxed the perfect cell and four of the defect's structures in HSE06, on the same lattice. The perfect cell's atoms hardly moved. The valence-band top and the gap of 3.14 eV are HSE06's by our DFT code for the crystal's own cell, whose atoms were relaxed likewise, but on a k-mesh and with its symmetry kept. That hardly changed the gap.", "At each structure's end our DFT code searched for a lower electronic state, with the net spin free. The atoms were held in that search, so it can miss a state that is lower only once they have moved. For the states that count it found none more than 0.03 eV lower.", "With r²SCAN, VASP also relaxed the states that are stable or nearly so in a larger supercell, of 184 atoms whose images lie 13.0 Å apart, and corrected them likewise. That changed their energies by −0.01 eV at 0 and −0.06 eV at −1. HSE06 wasn't run in that cell, and its energies at those charges are given the same changes. Any other charge takes the change of the nearest one that was repeated without a trapped carrier. Where its own hole is spread and not trapped, that state takes the change of the one without it.", "As the Fermi level rises through the gap, the defect's charge goes from 0 to −1. (0/−1) lies 0.44 eV above the valence-band top and 2.70 eV below the conduction-band bottom. No positive state was found to be stable in the gap (but no starting structure put a second hole into the first one's distortion).", "Counting from the valence-band top, the study from r²SCAN's energies, in the same gap, has (0/−1) at 0.60 eV. That study's energy at a charge of 0 isn't plain r²SCAN's, whose self-interaction tends to spread a carrier. The trapped hole's energy is taken from its orbital, as calculated in the same structure without that carrier.", "At a charge of −1, it has 4 C at 2.10 to 2.14 Å, where Si had 4 C at 1.88 Å. At a charge of 0, with one unpaired electron and 44% of the atoms' spin on one C, it has 4 C at 2.09 to 2.16 Å, where Si had 4 C at 1.88 Å.", "The defect's own relaxation in HSE06 gained 0.04 eV at +1, 0.07 eV at 0 and 0.00 eV at −1. With self-interaction taken out, the study in r²SCAN traps a hole 0.60 eV from the valence-band top, at a charge of 0. Methods can differ by half an eV or more on such a carrier, even on one structure.", "At a charge of 0 the defect can capture an electron from the conduction-band bottom, which frees 2.70 eV. Of that relaxation, 0.09 eV is the correction for the cell's size, mostly for the ions' polarisation beyond it. The motion and its forces are only those within the cell. By the forces that set off that motion, the phonons' mean energy is 80 meV, and so the Huang–Rhys factor is 6.1. That makes the band 0.46 eV wide at half its height in the cold, and 0.49 eV at 300 K. The two states' parabolas cross 2.5 eV up, which is the classical barrier to capture without light. Any error in HSE06's gap passes into these energies. Stiff modes rule the phonons' mean energy, so the Huang–Rhys factor is a lower bound. This hybrid's light, as it's calculated here, wasn't checked against measurement.", "Where Sc has a partly filled d or f shell, its levels are less sure, since its starting structures and spins come from semilocal functionals, and a hybrid too can misplace such a shell.", "HSE06 often makes so wide a gap too narrow, by a few tenths of an eV or, in the widest, by over 2 eV, so levels may lie further from one edge or both than is given, and one just inside the true gap may be missed.", "The search can miss holes that are trapped on separate anions, and the hybrid was given a further start for them only where its notes say so, on one choice of atoms. So a state with several holes may lie lower than any here, by some tenths of an eV or more, which would move or add levels on the valence band's side."], "on DD-RSH-CAM": ["Our DFT code then relaxed the perfect cell and four of the defect's structures in DD-RSH-CAM, on the same lattice. The perfect cell's atoms hardly moved. The valence-band top and the gap of 3.34 eV are DD-RSH-CAM's by our DFT code for the crystal's own cell, whose atoms were relaxed likewise, but on a k-mesh and with its symmetry kept. That hardly changed the gap. DD-RSH-CAM's share of exact exchange falls from 100% at short range to 15% at long range, which is the inverse of the crystal's electronic permittivity, and is half way between at 0.3 Å.", "At each structure's end our DFT code searched for a lower electronic state, with the net spin free. The atoms were held in that search, so it can miss a state that is lower only once they have moved. For the states that count it found none more than 0.03 eV lower.", "With r²SCAN, VASP also relaxed the states that are stable or nearly so in a larger supercell, of 184 atoms whose images lie 13.0 Å apart, and corrected them likewise. That changed their energies by −0.01 eV at 0 and −0.06 eV at −1. DD-RSH-CAM wasn't run in that cell, and its energies at those charges are given the same changes. Any other charge takes the change of the nearest one that was repeated without a trapped carrier. Where its own hole is spread and not trapped, that state takes the change of the one without it.", "As the Fermi level rises through the gap, the defect's charge goes from +1 to 0, then −1. (+1/0) lies 0.17 eV above the valence-band top and 3.17 eV below the conduction-band bottom. (0/−1) lies 0.61 eV above the valence-band top and 2.73 eV below the conduction-band bottom.", "Counting from the valence-band top, the study from r²SCAN's energies, in HSE06's gap of 3.1 eV, has (0/−1) at 0.60 eV. That puts (0/−1) 2.54 eV below HSE06's conduction-band bottom. That study's energy at a charge of 0 isn't plain r²SCAN's, whose self-interaction tends to spread a carrier. The trapped hole's energy is taken from its orbital, as calculated in the same structure without that carrier.", "At a charge of −1, it has 4 C at 2.10 to 2.14 Å, where Si had 4 C at 1.88 Å. At a charge of 0, with one unpaired electron and 44% of the atoms' spin on one C, it has 4 C at 2.09 to 2.16 Å, where Si had 4 C at 1.88 Å. At a charge of +1, with two unpaired electrons and 52% of the atoms' spin on two C and one Sc, it has 4 C at 2.10 to 2.15 Å, where Si had 4 C at 1.88 Å.", "The defect's own relaxation in DD-RSH-CAM gained 0.04 eV at +1, 0.08 eV at 0 and 0.01 eV at −1. With self-interaction taken out, the study in r²SCAN traps a hole 0.60 eV from the valence-band top, at a charge of 0. Methods can differ by half an eV or more on such a carrier, even on one structure.", "At a charge of 0 the defect can capture an electron from the conduction-band bottom, which frees 2.73 eV. The atoms then move, by 1.1 amu^½ Å in mass-weighted distance, and give 0.45 eV to phonons, so the emission peaks at 2.27 eV. Of that relaxation, 0.09 eV is the correction for the cell's size, mostly for the ions' polarisation beyond it. The motion and its forces are only those within the cell. By the forces that set off that motion, the phonons' mean energy is 79 meV, and so the Huang–Rhys factor is 5.7. That makes the band 0.45 eV wide at half its height in the cold, and 0.47 eV at 300 K. The two states' parabolas cross 2.9 eV up, which is the classical barrier to capture without light. Any error in DD-RSH-CAM's gap passes into these energies. Stiff modes rule the phonons' mean energy, so the Huang–Rhys factor is a lower bound. This hybrid's light, as it's calculated here, wasn't checked against measurement.", "Where Sc has a partly filled d or f shell, its levels are less sure, since its starting structures and spins come from semilocal functionals, and a hybrid too can misplace such a shell.", "No starting structure put a second hole into the first one's distortion, so a state with two may lie lower than any here, which would deepen its level or add one.", "The search can miss holes that are trapped on separate anions, and the hybrid was given a further start for them only where its notes say so, on one choice of atoms. So a state with several holes may lie lower than any here, by some tenths of an eV or more, which would move or add levels on the valence band's side."]}, "run_times": ["HSE06 single point, with a search for lower states, in our DFT code (96 atoms): 147 s on 8 vCPUs (AMD EPYC).", "HSE06 relaxation, with a search for lower states, in our DFT code, 5 runs (96 atoms): 65 to 1,942 s each on 8 vCPUs (AMD EPYC, Intel Xeon).", "HSE06 band edges of the host in our DFT code, 2 runs (8 atoms): 6 to 9 s each on 16 vCPUs (AMD EPYC).", "HSE06 relaxation of the host's own cell in our DFT code (8 atoms): 11 s on 8 vCPUs (AMD EPYC).", "DD-RSH-CAM single point, with a search for lower states, in our DFT code (96 atoms): 237 s on 8 vCPUs (AMD EPYC).", "DD-RSH-CAM relaxation, with a search for lower states, in our DFT code, 5 runs (96 atoms): 75 to 2,466 s each on 8 vCPUs (AMD EPYC, Intel Xeon).", "DD-RSH-CAM band edges of the host in our DFT code, 2 runs (8 atoms): 7 to 9 s each on 16 vCPUs (AMD EPYC).", "DD-RSH-CAM relaxation of the host's own cell in our DFT code (8 atoms): 19 s on 8 vCPUs (AMD EPYC).", "HSE06 single point, with a search for lower states, in our DFT code (96 atoms): 10 s on one H200.", "DD-RSH-CAM single point, with a search for lower states, in our DFT code (96 atoms): 10 s on one H200.", "HSE06 single point of a reference in our DFT code, 2 runs (2 atoms): 7 to 38 s each on 8 vCPUs (AMD EPYC, Intel Xeon).", "r²SCAN single point, with a search for lower states, in our DFT code, 3 runs (96 atoms): 34 to 39 s each on 8 vCPUs (AMD EPYC).", "r²SCAN single point of a reference in our DFT code, 2 runs (2 atoms): 2 to 13 s each on 8 vCPUs (AMD EPYC)."]}